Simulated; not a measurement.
{"formula": "Na2PbBr4", "space_group": "Cmmm", "property": "refractive index and optical absorption", "method": {"name": "r²SCAN+rVV10 by independent particles, moved to HSE06's gap, without excitons, local fields, phonons or spin–orbit coupling", "program": "dft", "known_error": "In our tests on 54 crystals with direct gaps over 1.2 eV, it missed the refractive index measured below the gap by 3% on average, while Abbe numbers were about a quarter too high, and absorption near the edge was often only half the measured."}, "notes": ["If p, d or f levels of Pb form a band edge, spin–orbit coupling mixes them, which can shrink the spread between polarisations.", "The onsets share the error of HSE06's gap. In our tests on ten halides of Tl or Pb, HSE06 without spin–orbit coupling missed the measured gap by 0.3 eV on average, either way.", "In our tests on five halides of Tl or Pb, HSE06's gap with the coupling was 0.4 to 1.0 eV narrower than the measured one.", "Coordinates of k are in the reciprocal axes of the conventional cell.", "The remaining notes are on the crystal's structure and ground state.", "Without spin–orbit coupling, the gap in r²SCAN+rVV10 of a halide of Tl or Pb is typically about 10% too narrow.", "With spin–orbit coupling a gap in r²SCAN+rVV10 is usually too narrow, so it needn't be nearer the real one than the gap without."], "caution": "Some of these results are doubtful; see the notes after them.", "values": {"refractive_index_at_long_wavelengths": 1.94, "electronic_permittivity": 3.77, "refractive_index_at_589_nm": 2.01, "refractive_index_at_589_nm_by_polarisation": {"along a": 2.0, "along b": 2.0, "along c": 2.02}, "birefringence_at_long_wavelengths": 0.017, "birefringence_at_589_nm": 0.019, "abbe_number": 19, "onset_of_direct_absorption_at_1_per_μm_eV": 4.23, "onset_above_band_gap_eV": 0.16, "onset_of_direct_absorption_at_10_per_μm_eV": 4.75, "direct_absorption_at_589_nm_per_μm": 0, "efficiency_of_an_ideal_solar_cell_0.5_μm_thick_by_direct_absorption_percent": 0.0}, "structure": {"cell": {"a": 8.279, "b": 11.97, "c": 4.28}, "sites": [["Na", "4e", 0.25, 0.25, 0], ["Pb", "2c", 0.5, 0, 0.5], ["Br", "4g", 0.2423, 0, 0], ["Br", "4j", 0, 0.2482, 0.5]], "relaxed_in": "r²SCAN+rVV10", "starting_structure": "a calculated one, made by putting other elements into a structure from the Materials Project or the Crystallography Open Database and relaxing it with the learned potential PET-OMat"}, "ground_state": {"method": "r²SCAN+rVV10", "program": "dft", "energy_above_hull_meV_per_atom": 25, "magnetic_order": "none"}, "notes_on_the_results": {"notes": ["Every transition is moved up by 0.47 eV, which makes the least direct gap 4.21 eV, as in HSE06. The band gap in HSE06 is 4.07 eV, and without phonons nothing is absorbed between the two.", "The transition across r²SCAN+rVV10's least direct gap, at the zone-boundary point k = (0.5, 0.5, 0), is allowed: its Kane energy 2|p|²/m is 1.32 eV, as a mean over polarisations (3.1 along a, 0.92 along b and 0.00 along c).", "Some polarisation reaches 1 per μm at 4.21 eV, and at 4.69 eV all of them do, a spread of 0.48 eV. By axis, it is first reached at 4.21 eV along a, 4.24 eV along b and 4.69 eV along c.", "Up to 11 eV, the mean ε₂, smoothed by 0.1 eV, has peaks of 7.3 at 5.4 eV, 6.8 at 6.2 eV and 4.6 at 9.8 eV.", "Spin–orbit coupling, which is left out, narrows the least direct gap by 0.52 eV, and may move the onsets by as much."]}, "run_times": {"this_property": ["HSE06 single point with band energies (7 atoms, 45 k-points, bands at 7 k-points): 10 s on 16 vCPUs (AMD EPYC).", "r²SCAN+rVV10 single point with independent-particle optics (7 atoms, 80 k-points, 20-point k-mesh for the optics, 68 bands, k·p interpolation between the k-points): 52 s on 4 vCPUs (Intel Xeon).", "r²SCAN+rVV10 single point with independent-particle optics (7 atoms, 80 k-points, 1 k-point for the optics, 19 empty bands): 18 s on 4 vCPUs (Intel Xeon).", "Together these used 7.3 vCPU-minutes."]}}